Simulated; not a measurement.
{"formula": "HfTi5", "space_group": "P-62m", "property": "orbital make-up of the electronic states", "method": {"name": "r²SCAN, with Löwdin's projections of the states", "program": "our DFT code", "known_error": "In our tests on 61 crystals, our DFT code and VASP agreed within 0.05 eV on a centre and 1 point on a share nine times in ten, but another choice of orbitals often changes a share by 10 to 60% of itself, and typically moves a centre by 0.1 eV, or by 0.3 for an early metal's d and 0.7 for a metal's p."}, "notes": ["Our DFT code projects the states on free atoms' orbitals, made orthogonal by Löwdin's method, and our own script averages over energy, so counts and shares are approximate.", "A shell's centre is the mean energy of the middle 80% of its filled states, over all its element's atoms, and its marks are the means around their 10% and 90% points. Its count includes its share of the bonds, so a formally empty shell has one too.", "Energies are from the Fermi level, and states are counted down to −17 eV. A shell may have gaps between its marks, so its centre is a mean and needn't be a level. Weight in a distant band can pull a mark far out, and the centre too.", "Densities of states are of both spins, and are converged to about 5%, except beside narrow peaks and in dips. Those at the Fermi level are averaged over about 0.1 eV, so beside a steep edge they take in its tail.", "The rest of the states lies in shells that aren't named, such as most elements' outer s, or in no orbital, as between the atoms. Most metals' empty p shells aren't projected on, so their neighbours' counts and shares take in part of that weight.", "These states are calculated without spin–orbit coupling, which would split Hf 5d."], "structure": {"cell": {"a": 5.18, "c": 4.69}, "sites": [["Hf", "1a", 0, 0, 0], ["Ti", "2c", "1/3", "2/3", 0], ["Ti", "3g", 0.3491, 0, 0.5]], "relaxed_in": "r²SCAN", "starting_structure": "a calculated one from the Open Quantum Materials Database"}, "values": {"filled_shells": {"Hf 5d": {"electrons_per_atom": 3.3, "centre_eV": -1.75, "lower_mark_eV": -3.0, "upper_mark_eV": -0.6}, "Ti 3d": {"electrons_per_atom": 2.9, "centre_eV": -1.39, "lower_mark_eV": -2.7, "upper_mark_eV": -0.4}}, "states_at_the_fermi_level_per_eV_per_atom": 0.89, "mean_states_per_eV_per_atom_in_ranges_from_the_fermi_level": {"−1.5 to 0 eV": 1.19, "−0.3 to 0 eV": 0.77, "0 to 0.3 eV": 1.25, "0 to 1.5 eV": 1.86}, "shares_at_the_fermi_level_percent": {"Ti 3d": 82, "Hf 5d": 8, "the rest": 10}, "states_at_the_fermi_level_per_eV_per_atom_of_its_element": {"Hf 5d": 0.42, "Ti 3d": 0.88}}, "ground_state": {"method": "r²SCAN", "program": "our DFT code", "energy_above_hull_meV_per_atom": 39, "magnetic_order": "none"}, "notes_on_the_results": {"notes": ["Within 1.5 eV of the Fermi level the density of states, per eV and atom and averaged over about 0.1 eV, is highest (2.40) at +1.15 eV. Within 1.5 eV of the Fermi level it is lowest (0.74) at −0.15 eV."]}, "run_times": {"this_property": ["Our DFT code, r²SCAN single point with density of states (6 atoms, 8×8×8 k-mesh, 3,150-point k-mesh for the density of states): 57 s on 4 vCPUs (AMD EPYC)."]}}